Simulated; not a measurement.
{"formula": "YMnO3", "space_group": "P6_3/mmc", "property": "orbital make-up of the electronic states", "method": {"name": "r²SCAN+U (U = 1.7 eV on Mn), with Löwdin's projections of the states", "program": "our DFT code", "known_error": "In our tests on eleven compounds of Cr to Ni, VASP's U, which acts on other orbitals than our DFT code's, gave the d states 1 to 9 points more of the valence edge, in one made the lowest empty state another band's, and moved the d states' centre up by up to 0.4 eV and the anion's p down by up to 0.6 in the five where those were compared, while another choice of orbitals often changes a share by 10 to 60% of itself."}, "notes": ["Our DFT code projects the states on free atoms' orbitals, made orthogonal by Löwdin's method, and our own script averages over energy, so counts and shares are approximate.", "A shell's centre is the mean energy of the middle 80% of its filled states, over all its element's atoms, and its marks are the means around their 10% and 90% points. Its count includes its share of the bonds, so a formally empty shell has one too.", "What a shell has below the lowest energy that is counted, as in the 2s bands of N, O and F, is left out, so its count can be short.", "Energies are from the valence-band top, and states are counted down to −12 eV. A shell may have gaps between its marks, so its centre is a mean and needn't be a level. Weight in a distant band can pull a mark far out, and the centre too.", "The U lowers the filled states of the shell that it acts on and raises the empty ones, so these figures depend on its size.", "The shares of the highest filled and the lowest empty state are means over any states that are degenerate with them. Those within 0.3 eV can differ, since a flatter band nearby can outweigh that state.", "The rest of the states lies in shells that aren't named, such as most elements' outer s, or in no orbital, as between the atoms. Most metals' empty p shells aren't projected on, so their neighbours' counts and shares take in part of that weight.", "The d shell of Y is wide enough to take in part of the neighbours' states, so its weight in the filled states can be too high.", "The remaining notes are on the crystal's structure and ground state.", "A real form can lie above another if it is made at high pressure or temperature. DFT can also misrank two forms, as r²SCAN puts rutile above anatase, and hcp Co above bcc.", "In our tests on oxides, the gap in r²SCAN with a U missed measured ones by 0.5 eV on average, and was about as often too wide as too narrow.", "r²SCAN+U can choose the wrong magnetic order, or give one to a crystal that really has none."], "caution": "The crystal's structure or ground state is in some doubt; see the notes after the results.", "structure": {"cell": {"a": 3.582, "c": 11.252}, "sites": [["Y", "2a", 0, 0, 0], ["Mn", "2c", "1/3", "2/3", 0.25], ["O", "2b", 0, 0, 0.25], ["O", "4f", "1/3", "2/3", 0.0846]], "relaxed_in": "r²SCAN+U (U = 1.7 eV on Mn)", "starting_structure": "a calculated one from the Materials Project"}, "values": {"filled_shells": {"Y 4d": {"electrons_per_atom": 1.1, "centre_eV": -3.72, "lower_mark_eV": -5.2, "upper_mark_eV": -1.7}, "Mn 3d": {"electrons_per_atom": 4.9, "centre_eV": -3.47, "lower_mark_eV": -5.3, "upper_mark_eV": -1.0}, "O 2p": {"electrons_per_atom": 5.0, "centre_eV": -3.05, "lower_mark_eV": -5.0, "upper_mark_eV": -1.2}}, "shares_within_0.3_eV_of_the_valence_band_top_percent": {"O 2p": 58, "Mn 3d": 39, "the rest": 3}, "shares_within_0.3_eV_of_the_conduction_band_bottom_percent": {"Mn 3d": 53, "O 2p": 23, "Y 4d": 4, "the rest": 20}, "shares_of_the_highest_filled_state_percent": {"O 2p": 63, "Mn 3d": 35, "the rest": 2}, "shares_of_the_lowest_empty_state_percent": {"Mn 3d": 52, "O 2p": 19, "Y 4d": 2, "the rest": 27}}, "ground_state": {"method": "r²SCAN+U", "program": "our DFT code", "energy_above_hull_meV_per_atom": 22, "magnetic_order": "antiferromagnetic"}, "notes_on_the_results": {"notes": ["The remaining notes are on the crystal's structure and ground state.", "The crystal lies 22 meV per atom above another structure of this formula, a measured one (COD 2011820) in space group P6_3cm.", "In its magnetic order, a distortion strains the crystal by up to 0.3%, which is averaged out in the structure that is given.", "The electrons with a U may settle in several states, and this is the lowest that a search found in this cell."]}, "run_times": {"this_property": ["Our DFT code, r²SCAN+U single point with density of states (20 atoms, 84 k-points, 720-point k-mesh for the density of states, spin-polarised): 51 s on 16 vCPUs (AMD EPYC)."]}}